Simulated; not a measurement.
{"formula": "Lu2O3", "space_group": "R-3c", "property": "shifts of the vibrations at Γ with pressure", "method": {"name": "harmonic modes at Γ, from force constants by perturbation theory in r²SCAN, in cells with 2% less and more volume, with the shape and atoms relaxed", "program": "The DFT code, with our own scripts for the modes and their slopes", "known_error": "In our tests on 14 insulators without moments, half of 62 measured slopes, all under 10 cm⁻¹ per GPa, were met within 0.4, and nine in ten within 1.1."}, "notes": ["A Grüneisen parameter is −d ln ν/d ln V, and a slope is that times the frequency over the bulk modulus, both at zero pressure and 0 K.", "In our tests, two codes' Grüneisen parameters differed by up to 0.15 for lines above 170 cm⁻¹, and mostly by up to 0.4 for those from 90 to 150, and none under 90 was compared. For a line near 90 cm⁻¹ that pressure softens fast, they were −5.9 and −4.4.", "Polar modes are taken at their transverse frequencies.", "The remaining notes are on the crystal's structure and ground state.", "The gap in r²SCAN is typically 20 to 30% too narrow, by our tests."], "caution": "The crystal's structure or ground state is in some doubt; see the notes after the results.", "values": {"highest_mode_slope_cm-1_per_GPa": 4.7, "highest_mode_gruneisen_parameter": 1.23, "least_gruneisen_parameter_of_modes_from_50_cm-1": 0.65, "modes": [{"frequency_cm-1": 112, "symmetry": "A2g", "allowed_in": "neither Raman nor infrared", "gruneisen_parameter": 1.8, "slope_cm-1_per_GPa": 1.2, "kinetic_energy_and_motion": "Lu 100%"}, {"frequency_cm-1": 137, "symmetry": "Eu", "allowed_in": "infrared", "gruneisen_parameter": 1.7, "slope_cm-1_per_GPa": 1.4, "kinetic_energy_and_motion": "Lu 99%"}, {"frequency_cm-1": 146, "symmetry": "A1g", "allowed_in": "Raman", "gruneisen_parameter": 1.1, "slope_cm-1_per_GPa": 1.0, "kinetic_energy_and_motion": "Lu 100%"}, {"frequency_cm-1": 151, "symmetry": "Eg", "allowed_in": "Raman", "gruneisen_parameter": 1.1, "slope_cm-1_per_GPa": 1.0, "kinetic_energy_and_motion": "Lu 99%"}, {"frequency_cm-1": 181, "symmetry": "Eg", "allowed_in": "Raman", "gruneisen_parameter": 1.03, "slope_cm-1_per_GPa": 1.2, "kinetic_energy_and_motion": "Lu 98%"}, {"frequency_cm-1": 195, "symmetry": "A1u", "allowed_in": "neither Raman nor infrared", "gruneisen_parameter": 0.65, "slope_cm-1_per_GPa": 0.8, "kinetic_energy_and_motion": "Lu 100%"}, {"frequency_cm-1": 268, "symmetry": "A2u", "allowed_in": "infrared", "gruneisen_parameter": 1.28, "slope_cm-1_per_GPa": 2.1, "kinetic_energy_and_motion": "O 89%"}, {"frequency_cm-1": 284, "symmetry": "Eg", "allowed_in": "Raman", "gruneisen_parameter": 0.83, "slope_cm-1_per_GPa": 1.4, "kinetic_energy_and_motion": "O 99%"}, {"frequency_cm-1": 288, "symmetry": "Eu", "allowed_in": "infrared", "gruneisen_parameter": 1.8, "slope_cm-1_per_GPa": 3.2, "kinetic_energy_and_motion": "O 90%"}, {"frequency_cm-1": 336, "symmetry": "A2g", "allowed_in": "neither Raman nor infrared", "gruneisen_parameter": 0.73, "slope_cm-1_per_GPa": 1.5, "kinetic_energy_and_motion": "O 100%"}, {"frequency_cm-1": 386, "symmetry": "Eu", "allowed_in": "infrared", "gruneisen_parameter": 1.62, "slope_cm-1_per_GPa": 3.9, "kinetic_energy_and_motion": "O 98%; stretches Lu–O"}, {"frequency_cm-1": 412, "symmetry": "Eg", "allowed_in": "Raman", "gruneisen_parameter": 1.77, "slope_cm-1_per_GPa": 4.5, "kinetic_energy_and_motion": "O 98%; stretches Lu–O"}, {"frequency_cm-1": 430, "symmetry": "A2u", "allowed_in": "infrared", "gruneisen_parameter": 1.88, "slope_cm-1_per_GPa": 5.0, "kinetic_energy_and_motion": "O 99%; stretches Lu–O"}, {"frequency_cm-1": 451, "symmetry": "A1g", "allowed_in": "Raman", "gruneisen_parameter": 1.51, "slope_cm-1_per_GPa": 4.2, "kinetic_energy_and_motion": "O 100%; stretches Lu–O"}, {"frequency_cm-1": 475, "symmetry": "Eu", "allowed_in": "infrared", "gruneisen_parameter": 1.63, "slope_cm-1_per_GPa": 4.8, "kinetic_energy_and_motion": "O 99%; stretches Lu–O"}, {"frequency_cm-1": 508, "symmetry": "Eg", "allowed_in": "Raman", "gruneisen_parameter": 1.72, "slope_cm-1_per_GPa": 5.4, "kinetic_energy_and_motion": "O 99%; stretches Lu–O"}, {"frequency_cm-1": 569, "symmetry": "A1u", "allowed_in": "neither Raman nor infrared", "gruneisen_parameter": 1.21, "slope_cm-1_per_GPa": 4.3, "kinetic_energy_and_motion": "O 100%; stretches Lu–O"}, {"frequency_cm-1": 615, "symmetry": "A2g", "allowed_in": "neither Raman nor infrared", "gruneisen_parameter": 1.23, "slope_cm-1_per_GPa": 4.7, "kinetic_energy_and_motion": "O 100%; stretches Lu–O"}], "bulk_modulus_GPa": 162, "percent_change_of_axes_for_1_percent_of_volume": {"a": 0.25, "c": 0.51}}, "measured": ["Measured on Lu2O3 (Ia-3): bulk modulus 139 GPa (293 K).", "Measured on Lu2O3 (Ia-3): bulk modulus 161 GPa (powder, sonic resonance)."], "structure": {"cell": {"a": 5.631, "c": 14.852}, "sites": [["Lu", "12c", 0, 0, 0.1426], ["O", "18e", 0.2946, 0, 0.25]], "relaxed_in": "r²SCAN", "starting_structure": "a calculated one from the Alexandria database"}, "ground_state": {"method": "r²SCAN", "program": "dft", "energy_above_hull_meV_per_atom": 44, "magnetic_order": "none"}, "notes_on_the_results": {"notes": ["A separate calculation of its harmonic spectrum, by frozen waves, found no imaginary mode at its own wavevectors.", "The remaining notes are on the crystal's structure and ground state.", "The crystal lies 44 meV per atom above another structure of this formula, a measured one (COD 1537844) in space group Ia-3."]}, "run_times": {"this_property": ["r²SCAN relaxation in a fixed cell, 5 runs (10 atoms, 7×7×7 k-mesh): from 4 s (1 step) to 11 s (3 steps) on 16 vCPUs (AMD EPYC), summing to 39 s.", "r²SCAN DFPT Γ-point phonons with their ground state, 3 runs (10 atoms, 4×4×4 k-mesh): 19 to 27 s each on 16 vCPUs (Intel Xeon), summing to 68 s.", "Together these used 29 vCPU-minutes."]}}